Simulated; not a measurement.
{"material": "amorphous La₃₀Zr₂₉Al₂₄Hf₁₇ oxide", "family": "optical oxide films and glasses", "design": {"base": "Al", "second": "Hf", "second_percent": 17, "third": "Zr", "third_percent": 29, "fourth": "La", "fourth_percent": 30}, "nominal_atomic_percent": {"Al": 8.79, "Hf": 6.23, "La": 10.99, "O": 63.37, "Zr": 10.62}, "method": "One cell of this glass, which learned potentials quenched from the melt and DFT then relaxed. One cell's values scatter about the glass's. Springs kept the hot anions from pairing. So fast a quench leaves more disorder than a real glass has, and the composition may really crystallise or unmix. VASP then calculated the cells in r²SCAN+rVV10 at one k-point, without spin. A cell counts as relaxed if no force is over 0.15 eV/Å. A learned potential proposes how the ions follow a strain or a field, and directions in which it slides are pinned. That can leave one cell's modulus a fifth too high. The moduli are Voigt's averages, an upper bound. Neighbours are counted within 1.32 times the cation's usual distance to its three nearest anions, and their means are over the cations. The mean bond length averages each kind of bond's median. The formation energy is from the elements' crystals and molecules, whose runs had their own cutoff and k-meshes, with no correction. The electrons' responses are plain r²SCAN's. The spectrum is of independent electrons on a finer mesh, with the empty bands raised by HSE06's shift. Tauc's line is fitted where α is 30,000 to 200,000 per cm, and no gap is given where it ends well below the cells' lowest transitions. The index is at 633 nm, from ε∞ in a finite field, with that spectrum's dispersion.", "check_against_measurements": {"summary": "Against measurements on dense films and bulk glasses of oxides and oxynitrides, this method's mean error, and its root-mean-square error in a change, were: density 1% low and 5% (45 cases); Young's modulus 18% low and 21% (29 cases); index 1% high and 3% (34 cases); dielectric constant κ 3% low and 37% (76 cases); Tauc gap 13% low and 23% (31 cases, and 1 with no value). Over amorphous materials of all sorts, they were 1% high and 2% for 50 bond lengths, and 1% high and 13% for 53 coordination numbers. No formation energy or thermal conductivity was compared.", "properties": {"density": {"bar": "met", "least_change_taken_as_resolved": "12%"}, "Young's modulus": {"bar": "missed, with an error in a change of 21% (23% among films), against a bar of 11% and 64% for predicting no change", "least_change_taken_as_resolved": "26%"}, "refractive index": {"bar": "missed, with an error in a change of 4.1% among films, against a bar of 3.5% and 19% for predicting no change", "least_change_taken_as_resolved": "7%"}, "dielectric constant κ": {"bar": "missed, with an error in a change of 37% (45% among films), against a bar of 15% and 90% for predicting no change", "least_change_taken_as_resolved": "57%"}, "Tauc gap": {"bar": "missed, with an error in a change of 23%, against a bar of 9% and 39% for predicting no change", "least_change_taken_as_resolved": "26%"}, "mean bond length": {"bar": "missed, with an error in a change of 2.7% among films, against a bar of 2% and 22% for predicting no change", "least_change_taken_as_resolved": "4%"}, "mean coordination number": {"bar": "missed, with an error in a change of 13% (15% among films), against a bar of 10% and 69% for predicting no change", "least_change_taken_as_resolved": "17%"}}}, "known_limit": "In the comparison with measurements, five of nine films with much La or Zr had a calculated κ of 1.6 to 1.8 times the measured one, though two of LaLuO₃ had a third too little. So a rise in κ that comes from adding either may not be real.", "atoms_in_the_cell": {"Al": 9, "Hf": 7, "La": 11, "O": 66, "Zr": 11}, "density_g_per_cm3": 6.125, "youngs_modulus_gpa": 139.355, "mean_coordination": 6.263, "mean_bond_length_angstrom": 2.211, "formation_energy_ev_per_atom": -3.652, "static_dielectric_constant": 17.792, "refractive_index": 2.029, "tauc_gap_ev": 5.505, "bulk_modulus_gpa": 123.68, "shear_modulus_gpa": 53.099, "electronic_dielectric_constant": 4.0, "hse06_gap_between_levels_at_gamma_ev": 5.398, "failures": [], "structure_from_the_learned_potential": {"cubic_cell_side_angstrom": 11.13, "positions_angstrom": {"Al": [[2.413, 3.016, 9.883], [7.751, 2.087, 2.266], [9.534, 6.826, 5.008], [5.775, 6.641, 10.715], [3.75, 8.018, 4.272], [3.692, 8.93, 6.622], [10.243, 3.877, 5.912], [8.987, 10.348, 1.699], [4.695, 0.876, 6.286]], "Hf": [[5.287, 3.618, 8.669], [5.968, 0.35, 3.429], [10.894, 6.262, 8.199], [0.507, 5.579, 11.107], [2.136, 0.046, 7.932], [5.556, 9.178, 8.621], [2.785, 0.22, 4.052]], "La": [[7.176, 7.515, 2.937], [4.833, 3.902, 4.006], [8.725, 7.91, 10.466], [7.069, 6.203, 7.066], [10.457, 1.096, 4.118], [8.616, 4.064, 9.829], [2.087, 8.445, 10.068], [7.565, 0.518, 9.756], [0.497, 8.773, 2.396], [1.442, 5.747, 4.556], [3.936, 0.362, 0.327]], "O": [[4.111, 10.849, 2.6], [3.702, 9.638, 4.923], [6.643, 2.598, 10.005], [6.587, 4.421, 5.388], [4.874, 7.125, 3.304], [2.166, 4.304, 11.127], [3.016, 10.572, 9.581], [3.053, 3.972, 8.381], [1.643, 6.995, 0.927], [10.923, 4.624, 9.51], [1.635, 1.795, 0.161], [5.675, 8.536, 6.546], [9.539, 5.606, 0.458], [2.741, 4.798, 2.877], [1.625, 1.615, 3.155], [1.625, 1.974, 8.591], [1.913, 9.396, 6.995], [10.894, 3.173, 7.364], [4.213, 7.292, 0.075], [0.275, 4.482, 1.839], [2.742, 1.244, 6.235], [5.701, 10.344, 10.242], [9.918, 1.763, 10.172], [6.212, 1.395, 1.386], [4.148, 2.563, 10.201], [1.212, 5.42, 6.874], [3.181, 4.322, 5.689], [9.127, 8.646, 2.034], [8.522, 1.462, 7.709], [4.454, 1.357, 4.53], [2.418, 7.607, 3.227], [9.122, 5.897, 3.543], [5.303, 2.271, 7.149], [7.273, 3.908, 7.823], [7.621, 3.658, 1.289], [9.803, 5.55, 6.195], [0.329, 10.841, 9.225], [3.796, 8.047, 8.268], [10.931, 7.354, 10.11], [10.567, 8.074, 7.352], [10.983, 7.743, 4.635], [9.338, 10.218, 5.406], [8.85, 6.171, 8.73], [3.255, 7.236, 5.806], [6.436, 7.523, 9.303], [8.063, 7.69, 5.357], [7.363, 9.908, 7.997], [9.074, 10.372, 11.068], [1.025, 10.276, 4.258], [1.492, 10.045, 0.654], [5.821, 4.93, 10.283], [5.116, 5.014, 1.743], [9.484, 2.546, 2.535], [8.037, 0.309, 2.671], [6.567, 9.611, 3.924], [7.036, 7.107, 0.71], [9.077, 2.765, 5.314], [3.918, 2.628, 1.767], [1.794, 6.376, 9.084], [4.274, 10.614, 7.341], [6.77, 2.298, 3.78], [0.567, 3.524, 4.976], [10.587, 11.039, 1.98], [5.028, 5.432, 7.76], [0.232, 0.335, 6.689], [6.467, 0.454, 5.669]], "Zr": [[1.873, 3.185, 6.753], [9.394, 4.527, 2.133], [7.26, 2.627, 6.13], [0.14, 0.359, 0.019], [5.553, 3.359, 0.622], [10.442, 1.396, 8.19], [1.984, 3.142, 1.826], [7.386, 9.693, 5.886], [3.135, 6.039, 7.597], [0.016, 9.419, 6.033], [3.54, 6.42, 1.776]]}}, "structure_relaxed_by_dft": {"cubic_cell_side_angstrom": 11.126, "positions_angstrom": {"Al": [[2.411, 3.015, 9.883], [7.749, 2.091, 2.278], [9.529, 6.824, 5.011], [5.762, 6.635, 10.702], [3.777, 8.026, 4.272], [3.682, 8.925, 6.626], [10.245, 3.873, 5.892], [8.981, 10.345, 1.696], [4.695, 0.873, 6.273]], "Hf": [[5.281, 3.615, 8.664], [5.964, 0.352, 3.426], [10.881, 6.249, 8.19], [0.504, 5.576, 11.096], [2.14, 0.051, 7.919], [5.544, 9.186, 8.62], [2.784, 0.221, 4.058]], "La": [[7.184, 7.509, 2.932], [4.832, 3.905, 4.015], [8.717, 7.906, 10.469], [7.063, 6.206, 7.082], [10.463, 1.095, 4.119], [8.606, 4.051, 9.831], [2.08, 8.436, 10.068], [7.573, 0.517, 9.736], [0.493, 8.768, 2.398], [1.448, 5.764, 4.562], [3.925, 0.353, 0.331]], "O": [[4.112, 10.842, 2.603], [3.706, 9.644, 4.931], [6.629, 2.579, 9.998], [6.589, 4.441, 5.388], [4.886, 7.095, 3.317], [2.163, 4.3, 0.001], [3.024, 10.56, 9.568], [3.054, 3.974, 8.389], [1.619, 6.987, 0.945], [10.917, 4.606, 9.497], [1.64, 1.802, 0.149], [5.665, 8.537, 6.55], [9.535, 5.602, 0.451], [2.734, 4.8, 2.88], [1.622, 1.598, 3.139], [1.63, 1.982, 8.579], [1.905, 9.385, 7.007], [10.898, 3.171, 7.341], [4.195, 7.282, 0.067], [0.277, 4.478, 1.845], [2.733, 1.238, 6.211], [5.708, 10.348, 10.247], [9.908, 1.764, 10.171], [6.209, 1.4, 1.409], [4.144, 2.562, 10.198], [1.217, 5.413, 6.873], [3.196, 4.332, 5.699], [9.125, 8.637, 2.02], [8.525, 1.485, 7.703], [4.454, 1.361, 4.524], [2.446, 7.632, 3.215], [9.115, 5.9, 3.545], [5.297, 2.265, 7.143], [7.26, 3.908, 7.826], [7.612, 3.656, 1.297], [9.812, 5.545, 6.192], [0.339, 10.847, 9.227], [3.79, 8.039, 8.265], [10.923, 7.352, 10.092], [10.547, 8.053, 7.327], [10.984, 7.731, 4.625], [9.333, 10.227, 5.403], [8.844, 6.162, 8.721], [3.254, 7.241, 5.802], [6.428, 7.527, 9.303], [8.059, 7.689, 5.362], [7.357, 9.906, 7.995], [9.073, 10.362, 11.058], [1.026, 10.266, 4.267], [1.503, 10.046, 0.664], [5.823, 4.921, 10.275], [5.106, 5.018, 1.728], [9.485, 2.54, 2.527], [8.036, 0.311, 2.673], [6.565, 9.604, 3.914], [7.016, 7.099, 0.71], [9.074, 2.768, 5.302], [3.919, 2.63, 1.768], [1.786, 6.352, 9.095], [4.264, 10.616, 7.338], [6.778, 2.303, 3.797], [0.574, 3.53, 4.953], [10.582, 11.03, 1.976], [5.022, 5.437, 7.77], [0.234, 0.331, 6.697], [6.458, 0.45, 5.665]], "Zr": [[1.88, 3.196, 6.747], [9.392, 4.525, 2.136], [7.261, 2.627, 6.128], [0.144, 0.363, 0.027], [5.551, 3.354, 0.625], [10.45, 1.407, 8.192], [1.979, 3.146, 1.83], [7.385, 9.685, 5.879], [3.135, 6.04, 7.6], [0.015, 9.417, 6.027], [3.534, 6.418, 1.78]]}}, "run_times": ["melt and quench on the learned potential PET-MAD-S 1.6 (with VASP's single points, to correct its pressure), 6 runs (98 to 104 atoms): 3,465 to 9,200 s each on 4 vCPUs (AMD EPYC, Intel Xeon).", "r²SCAN+rVV10 relaxation in VASP, 6 runs (98 to 104 atoms): 365 to 1,263 s each on 16 vCPUs (AMD EPYC, Intel Xeon).", "r²SCAN response to a field in VASP, 4 runs (98 to 104 atoms): 1,798 to 3,236 s each on 16 vCPUs (AMD EPYC, Intel Xeon).", "r²SCAN+rVV10 force constants in VASP, 4 runs (98 to 104 atoms): 718 to 1,515 s each on 16 vCPUs (AMD EPYC, Intel Xeon).", "r²SCAN+rVV10 elastic constants in VASP, 5 runs (98 to 104 atoms): 1,269 to 2,293 s each on 16 vCPUs (AMD EPYC, Intel Xeon).", "HSE06 levels in VASP, 4 runs (98 to 104 atoms): 253 to 560 s each on 16 vCPUs (AMD EPYC, Intel Xeon).", "r²SCAN optical spectrum in VASP, 4 runs (98 to 104 atoms): 790 to 1,367 s each on 16 vCPUs (AMD EPYC, Intel Xeon).", "r²SCAN+rVV10 elastic constants in VASP, with no result: 1,083 s on 16 vCPUs (Intel Xeon)."]}